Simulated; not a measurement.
{"formula": "SrSiN2", "space_group": "I-42d", "property": "refractive index and optical absorption", "method": {"name": "r²SCAN by independent particles, moved to HSE06's gap, without excitons, local fields, phonons or spin–orbit coupling", "program": "dft", "known_error": "In our tests on 54 crystals with direct gaps over 1.2 eV, it missed the refractive index measured below the gap by 3% on average, while Abbe numbers were about a quarter too high, and absorption near the edge was often only half the measured."}, "notes": ["The remaining notes are on the crystal's structure and ground state.", "The gap in r²SCAN is typically 20 to 30% too narrow, by our tests."], "values": {"refractive_index_at_long_wavelengths": 2.11, "electronic_permittivity": 4.45, "refractive_index_at_589_nm": 2.16, "refractive_index_at_589_nm_by_polarisation": {"across c": 2.18, "along c": 2.12}, "birefringence_at_long_wavelengths": 0.054, "birefringence_at_589_nm": 0.058, "abbe_number": 32, "onset_of_direct_absorption_at_1_per_μm_eV": 4.85, "onset_above_band_gap_eV": 0.21, "onset_of_direct_absorption_at_10_per_μm_eV": 5.06, "direct_absorption_at_589_nm_per_μm": 0, "efficiency_of_an_ideal_solar_cell_0.5_μm_thick_by_direct_absorption_percent": 0.0}, "structure": {"cell": {"a": 5.415, "c": 7.164}, "sites": [["Sr", "4a", 0, 0, 0], ["Si", "4b", 0, 0, 0.5], ["N", "8d", 0.3774, 0.25, 0.125]], "relaxed_in": "r²SCAN", "starting_structure": "a calculated one from the Alexandria database"}, "ground_state": {"method": "r²SCAN", "program": "dft", "energy_above_hull_meV_per_atom": 58, "magnetic_order": "none"}, "notes_on_the_results": {"notes": ["Every transition is moved up by 0.84 eV, which makes the least direct gap 4.79 eV, as in HSE06. The band gap in HSE06 is 4.64 eV, and without phonons nothing is absorbed between the two.", "The transition across r²SCAN's least direct gap, at Γ, is weak: its Kane energy 2|p|²/m is 0.80 eV, as a mean over polarisations (1.2 across c and 0.00 along c). That is summed over the 2 transitions within about 0.03 eV of the lowest. The first transition at that point whose mean Kane energy is 1 eV or more lies 1.26 eV higher.", "Some polarisation reaches 1 per μm at 4.83 eV, and at 5.07 eV all of them do, a spread of 0.24 eV. By axis, it is first reached at 4.83 eV across c and 5.07 eV along c.", "Up to 12 eV, the mean ε₂, smoothed by 0.1 eV, has peaks of 6.5 at 8.3 eV and 6.6 at 9.5 eV.", "The onsets share the error of HSE06's gap. In our tests on crystals other than halides to which it gave 4 to 6 eV, HSE06 missed 14 measured band gaps by 0.4 eV on average, nearly always too narrow, and 28 edges of absorption by as much, either way.", "The remaining notes are on the crystal's structure and ground state.", "The crystal lies 58 meV per atom above another structure of this formula, a measured one (COD 4343851) in space group P2_1/c."]}, "run_times": {"this_property": ["HSE06 single point with band energies (8 atoms, 75 k-points, bands at 6 k-points): 10 s on 16 vCPUs (AMD EPYC).", "r²SCAN single point with independent-particle optics (8 atoms, 144 k-points, 72-point k-mesh for the optics, 58 bands, k·p interpolation between the k-points): 26 s on 4 vCPUs (AMD EPYC).", "r²SCAN single point with independent-particle optics (8 atoms, 144 k-points, 1 k-point for the optics, 25 empty bands): 8 s on 4 vCPUs (AMD EPYC).", "Together these used 4.9 vCPU-minutes."]}}